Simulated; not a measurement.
{"formula": "Co2RhIr2", "space_group": "P-3m1", "property": "optical response and colour of a metal", "method": {"name": "r²SCAN", "program": "dft", "known_error": "In our tests on 21 metals, its reflectance near 633 nm missed the measured one by 4 percentage points in the median, but by 19 to 28 in copper, TiN and AuAl₂, and in an earlier test by 38 in VN."}, "notes": ["The spectrum is that of independent particles, without local fields or spin–orbit coupling. The free electrons' damping isn't calculated, but taken as 0.1 eV. The transitions between bands are smeared by 0.1 eV, and their lifetimes, which would smooth peaks and dips, are left out.", "A reflectance is a flat surface's at normal incidence, and the colour is that of its mirror reflection in daylight. They and ε are means over polarisations. The film is free-standing and has that mean ε, and the sunlight is AM1.5G. The sphere is far smaller than the wavelength, and a value for a range is a mean over photon energy.", "These are the figures of the magnetic order that is given, and can change much with that order. The plasma energy and colour can be far off if the moments are false.", "The lowest plasmon is taken as the first energy at which ε₁ rises through zero with an ε₂ under 2, or under 5 if that zero is sharp.", "The remaining notes are on the crystal's structure and ground state.", "r²SCAN puts the magnetic metals Cr, Fe and Co too low in energy beside many of their compounds, so one that has been made can seem unstable, most of all where that element is among its competing phases.", "r²SCAN can give a metal moments that are too large, or that the real one lacks, and can choose the wrong order."], "caution": "The crystal's structure or ground state is in some doubt; see the notes after the results.", "structure": {"cell": {"a": 2.662, "c": 10.546}, "sites": [["Co", "2d", "1/3", "2/3", 0.4109], ["Rh", "1a", 0, 0, 0], ["Ir", "2d", "1/3", "2/3", 0.7872]], "relaxed_in": "r²SCAN", "starting_structure": "a calculated one from the Alexandria database"}, "values": {"unscreened_plasma_energy_of_free_electrons_eV": 6.65, "least_unscreened_plasma_energy_over_polarisations_eV": 4.96, "polarisation_of_plasmon_and_onset": "across c", "lowest_plasmon_eV": null, "interband_onset_eV": null, "reflectance_percent": {"450 nm": 70, "550 nm": 73, "633 nm": 76, "650 nm": 77}, "permittivity_at_633_nm": {"ε1": -26, "ε2": 33}, "interband_ε2": {"0.5 eV": 138, "0.75 eV": 106, "1 eV": 71, "1.25 eV": 69, "1.5 eV": 57, "2 eV": 31, "3 eV": 18, "5 eV": 5.5}, "plasmonic_quality_−ε1/ε2_at_633_nm": 0.76, "colour_CIELAB": {"L*": 89, "a*": 2, "b*": 2, "C*": 3}, "sunlight_absorbed_by_an_opaque_piece_percent": 23, "daylight_through_a_10_nm_film_percent": 12, "width_of_hyperbolic_range_eV": 0.0, "absorption_of_a_small_sphere_in_water_um2_per_um3": {"400 to 700 nm": 8.3, "700 to 1350 nm": 1.9}, "mean_interband_ε2_from_800_to_2500_nm": 84}, "ground_state": {"method": "r²SCAN", "program": "dft", "energy_above_hull_meV_per_atom": 45, "magnetic_order": "ferromagnetic", "kind_of_order_is_decided_in_this_method": false}, "notes_on_the_results": {"notes": ["The free electrons' plasma energy is 6.65 eV (7.4 across c and 5.0 along c). The plasmon is given for light polarised across c, where the crystal conducts best. That polarisation's ε₁ first rises through zero at 9.43 eV, but with an ε₂ of 3.0 that is too damped to count as a plasmon. With such a loss a zero counts only if its width is under a fifth of its energy, and this one's width is 4.45 eV. That polarisation has no plasmon up to 24 eV.", "For light polarised across c, the ε₂ of the transitions between bands is already over 1 at 0.3 eV, the lowest energy that is looked at, so no onset is given.", "At 633 nm, depending on the polarisation, it reflects 78% across c and 74% along c, a contrast of 4 points.", "The absorption of a small sphere of it in water has no strong, clear peak between 0.5 and 5 eV, but rises to 75 μm² per μm³ by 5 eV. The sphere's plasmon needs ε₁ near −3.5 and a small ε₂.", "The remaining notes are on the crystal's structure and ground state.", "The magnetic order is undecided, since the lowest states are too close to rank with confidence."]}, "run_times": {"this_property": ["r²SCAN single point with independent-particle optics (5 atoms, 1,800 k-points, 95 bands, k·p interpolation between the k-points, spin-polarised): 3.2 min on 4 vCPUs (AMD EPYC)."]}}